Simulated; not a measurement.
{"formula": "Ba3Zn4Si2", "space_group": "C2/m", "property": "Bader charges", "method": {"name": "r²SCAN, with Bader's analysis of the density", "program": "our DFT code", "known_error": "In our tests on over 100 crystals, our DFT code's and VASP's mean charges of an element differed by 0.01 e in the median, and by about 0.3 e at most, in perchlorates, where our DFT code's match a calculation with all the electrons."}, "notes": ["Sites are numbered by element in the order of the structure's list, and are given only where an element's atoms differ by 0.05 e or more.", "A Bader charge is not an oxidation state: in a salt it's usually smaller, and in an alloy it also counts how the atoms share the space.", "Our own script averages the atoms' charges, and gives any maximum of the density on a bond between two like atoms of a non-metal or metalloid to those atoms.", "Electrons between the atoms, as in an electride, count as an atom's unless the density has a maximum there."], "caution": "The crystal's structure or ground state is in some doubt; see the notes after the results.", "structure": {"cell": {"a": 12.464, "b": 4.342, "c": 9.163, "beta": 96}, "sites": [["Ba", "2a", 0, 0, 0], ["Ba", "4i", 0.3377, 0, 0.3395], ["Zn", "4i", 0.0595, 0, 0.3818], ["Zn", "4i", 0.2791, 0, 0.9341], ["Si", "4i", 0.3867, 0, 0.7201]], "relaxed_in": "r²SCAN", "starting_structure": "a calculated one from the Alexandria database"}, "values": {"mean_charges_e": {"Ba": 1.22, "Zn": -0.38, "Si": -1.08}, "charges_of_unlike_sites_e": {"Zn1": -0.31, "Zn2": -0.45}, "mean_basin_volumes_Å3": {"Ba": 29.2, "Zn": 24.3, "Si": 30.8}}, "ground_state": {"method": "r²SCAN", "program": "our DFT code", "energy_above_hull_meV_per_atom": 30, "magnetic_order": "ferromagnetic", "kind_of_order_is_decided_in_this_method": false}, "notes_on_the_results": {"notes": ["The remaining notes are on the crystal's structure and ground state.", "The magnetic order is undecided, since the lowest states are too close to rank with confidence. DFT often gives a metal weak moments that the real one lacks, so this one's may not be real."]}, "run_times": {"this_property": ["Our DFT code, r²SCAN single point with Bader charges, 2 runs (9 atoms, 384 k-points, spin-polarised): 45 to 60 s each on 16 vCPUs (AMD EPYC)."]}}